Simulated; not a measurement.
{"formula": "PdPt3Si2", "space_group": "Pmc2_1", "property": "Bader charges", "method": {"name": "r²SCAN, with Bader's analysis of the density", "program": "our DFT code", "known_error": "In our tests on over 100 crystals, our DFT code's and VASP's mean charges of an element differed by 0.01 e in the median, and by about 0.3 e at most, in perchlorates, where our DFT code's match a calculation with all the electrons."}, "notes": ["Sites are numbered by element in the order of the structure's list, and are given only where an element's atoms differ by 0.05 e or more.", "A Bader charge is not an oxidation state: in a salt it's usually smaller, and in an alloy it also counts how the atoms share the space.", "Our own script averages the atoms' charges, and gives any maximum of the density on a bond between two like atoms of a non-metal or metalloid to those atoms.", "Electrons between the atoms, as in an electride, count as an atom's unless the density has a maximum there.", "The values leave out spin–orbit coupling."], "values": {"mean_charges_e": {"Pd": -0.09, "Pt": -0.91, "Si": 1.41}, "charges_of_unlike_sites_e": {"Pt1": -1.06, "Pt2": -1.13, "Pt3": -0.54}, "mean_basin_volumes_Å3": {"Pd": 15.2, "Pt": 18.4, "Si": 8.5}}, "structure": {"cell": {"a": 3.735, "b": 7.297, "c": 6.416}, "sites": [["Pd", "2a", 0, 0.0885, 0], ["Pt", "2a", 0, 0.3308, 0.3989], ["Pt", "2b", 0.5, 0.1721, 0.6702], ["Pt", "2b", 0.5, 0.3921, 0.0599], ["Si", "2a", 0, 0.3666, 0.7836], ["Si", "2b", 0.5, 0.1311, 0.2915]], "relaxed_in": "r²SCAN", "starting_structure": "a calculated one from the Alexandria database"}, "ground_state": {"method": "r²SCAN", "program": "our DFT code", "energy_above_hull_meV_per_atom": 54, "magnetic_order": "none"}, "run_times": {"this_property": ["Our DFT code, r²SCAN single point with Bader charges (12 atoms, 500 k-points): 65 s on 4 vCPUs (AMD EPYC)."]}}